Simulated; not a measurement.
{"formula": "Zr5Ge3", "space_group": "P6_3/mcm", "property": "the formation energy and the cohesive energy", "method": {"name": "the RPA on formation and cohesion, starting from the crystal as relaxed in r²SCAN", "program": "VASP 6.6.1", "as_run": ["VASP calculated the energy by the RPA, with exact exchange, on r²SCAN's orbitals, for the structure that r²SCAN relaxed, and moved no atom."], "by_quantity": ["formation energy: RPA; from hcp Zr", "cohesive energy: RPA"], "in_general": "Exact exchange plus correlation in the random-phase approximation (RPA), on r²SCAN's orbitals, for the relaxed crystal, its elements and most free atoms, without vibrations. It takes metals and magnets. In our tests it missed 41 measured formation enthalpies by 0.05 eV per atom on average, and r²SCAN by 0.07. Twelve light insulators' cohesive energies were 0.1 to 0.4 eV per atom below the measurements in Goldzak et al. (2022). VASP gives the exchange and correlation energies. In a second check, our DFT code repeats them for the crystal and most elements, but no free atom. Our own scripts combine and extrapolate runs with several cutoffs, k-meshes, boxes and frozen cores.", "caveats": ["The error is judged from the changes with the k-mesh and from tests against a second program. The cohesive energy's error also has an allowance for the free atoms, which is largest, and partly a guess, for an open d shell. Both errors leave out the RPA's own error.", "The RPA's orbitals, r²SCAN's and not PBEsol's, were chosen here partly because they matched measured energies and volumes slightly better, in tests that may have included this crystal."]}, "notes": ["VASP calculated the energy by the RPA, with exact exchange, on r²SCAN's orbitals, for the structure that r²SCAN relaxed, and moved no atom.", "The exact exchange has a correction for the frozen outer core of Ge, from separate runs with and without those shells in the valence.", "The error is judged from the changes with the k-mesh and from tests against a second program. The cohesive energy's error also has an allowance for the free atoms, which is largest, and partly a guess, for an open d shell. Both errors leave out the RPA's own error. Between two forms of one formula the elements cancel, which usually leaves an error of 0.01 to 0.025 eV per atom. The calculations went as far as 24 k-points for Zr₅Ge₃, with reduced cutoffs on the finest mesh."], "structure": {"cell": {"a": 8.081, "c": 5.617}, "sites": [["Zr", "4d", "1/3", "2/3", 0], ["Zr", "6g", 0.2544, 0, 0.25], ["Ge", "6g", 0.6125, 0, 0.25]], "relaxed_in": "r²SCAN", "starting_structure": "a calculated one from the Materials Project"}, "values": {"formation_energy_by_the_RPA_in_eV_per_atom": "-0.86 (from hcp Zr)", "cohesive_energy_by_the_RPA_in_eV_per_atom": 6.03}, "notes_on_the_results": {"notes": ["Formation energy by the RPA: −0.86 ± 0.04 eV per atom, from hcp Zr (space group P6_3/mmc) and Ge (space group Fd-3m), whose energies were found beforehand. Solid Zr and Ge are as r²SCAN+rVV10 relaxed them.", "r²SCAN itself gives a formation energy of −0.874 eV per atom, from ω-Zr (space group P6/mmm, lower in r²SCAN than its usual form). From the RPA's forms of the elements it would give about −0.88.", "Cohesive energy by the RPA: 6.03 ± 0.17 eV per atom, from free atoms, without zero-point motion. For comparison, it gives 5.9 ± 0.3 for hcp Zr and 3.87 for Ge, in eV per atom.", "r²SCAN itself gives a cohesive energy of 5.89 eV per atom. On the same structure as the RPA, exact exchange alone gives 2.6 eV per atom."], "on_the_method": {"uncertainty_of_the_calculation": {"formation energy": "0.04 eV per atom", "cohesive energy": "0.17 eV per atom"}}}, "run_times": {"this_calculation": ["Choice of k-meshes: 1 s on 4 vCPUs (AMD EPYC).", "VASP, r²SCAN ground state (16 atoms, 12×12×12 k-mesh): 20 min on 16 vCPUs (AMD EPYC).", "VASP, RPA@r²SCAN total energy with its ground state (16 atoms, 2×2×2 k-mesh, 460 eV cutoff, all bands, 307 eV response cutoff): 16 h on 32 vCPUs (AMD EPYC).", "VASP, EXX@r²SCAN energy with its ground state, 2 runs (16 atoms, 12 k-points): 4.7 to 5.6 min each on 16 vCPUs.", "VASP, RPA@r²SCAN total energy at reduced cutoffs with its ground state, 3 runs (16 atoms, 380 eV cutoff, bands to 191 eV, 130 eV response cutoff): from 22 min (2×2×2 k-mesh) to 1.9 h (24 k-points) on 32 vCPUs, summing to 2.7 h.", "Together these used 622 vCPU-hours."]}}